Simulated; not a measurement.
{"material": "amorphous Ta₆₀Zr₃₂Ba₈ oxide", "nominal_atomic_percent": {"Ba": 2.48, "O": 68.94, "Ta": 18.63, "Zr": 9.94}, "how_its_cells_were_made": "The learned potential PET-MAD-S 1.6 cooled 6 melts of about 97 atoms (starting temperature 4200 to 4500 K) at 93 to 99 K/ps, with its pressure corrected to DFT's, to 45% of their starting temperature, and then to 300 K in a few ps. VASP, in r²SCAN+rVV10 without spin, then relaxed each glass's atoms and volume at 0 K. Springs kept the hot anions from pairing. So fast a quench leaves more disorder than a real glass has, and the composition may really crystallise or unmix.", "cell": "Number 5 of 5. One cell's values scatter about the glass's.", "atoms_in_the_cell": {"Ba": 2, "O": 67, "Ta": 18, "Zr": 10}, "structure": {"method": "A learned potential's quench, last relaxed in r²SCAN+rVV10 by our DFT code.", "cubic_cell_side_angstrom": 10.711, "positions_angstrom": {"Ba": [[7.23, 5.46, 2.71], [5.81, 9.9, 4.15]], "O": [[7.53, 0.85, 8.81], [8.88, 6.86, 1.05], [3.55, 7.98, 4.25], [10.02, 7.25, 6.65], [9.2, 3.43, 2.63], [9.84, 0.69, 5.34], [1.5, 8.62, 7.64], [0.79, 4.81, 1.81], [3.69, 10.12, 2.52], [7.14, 7.89, 8.4], [6.47, 2.02, 10.57], [2.15, 2.11, 5.27], [7.58, 6.29, 6.32], [2.12, 1.02, 8.74], [2.21, 4.15, 3.81], [4.17, 2.24, 3.03], [4.77, 1.12, 8.33], [4.66, 1.49, 5.32], [9.45, 9.56, 7.62], [2.86, 3.37, 1.22], [0.78, 6.65, 10.7], [5.42, 4.75, 5.7], [1.38, 10.51, 3.28], [1.31, 6.13, 8.16], [3.68, 3.15, 6.96], [2.97, 5.82, 6.1], [7.78, 3.76, 4.9], [8.64, 8.85, 4.94], [0.99, 8.47, 4.65], [1.93, 6.79, 2.58], [4.31, 3.32, 9.58], [9.17, 0.54, 2.9], [3.85, 5.86, 0.73], [3.89, 1.11, 0.6], [9.83, 5.9, 3.24], [4.31, 5.25, 3.48], [1.42, 0.2, 6.53], [6.89, 9.67, 6.82], [1.75, 3.79, 9.5], [0.72, 2.39, 2.82], [2.67, 8.65, 0.91], [8.99, 4.28, 7.47], [6.59, 6.22, 10.55], [10.17, 1.27, 7.8], [6.31, 4.33, 8.55], [9.83, 3.84, 10.36], [5.62, 3.98, 1.11], [7.4, 1.0, 5.07], [6.16, 0.14, 1.43], [10.12, 3.0, 4.97], [6.17, 7.26, 4.3], [3.89, 8.63, 9.41], [1.26, 1.48, 0.53], [8.99, 1.11, 0.38], [0.77, 9.52, 9.84], [7.05, 2.42, 7.07], [0.13, 8.56, 2.27], [8.36, 9.18, 10.55], [6.93, 2.25, 2.82], [0.89, 3.56, 7.24], [0.51, 5.39, 5.22], [4.23, 9.82, 6.78], [9.32, 6.5, 9.1], [3.99, 5.94, 8.93], [5.03, 7.42, 6.84], [5.46, 8.26, 1.39], [5.86, 9.85, 9.8]], "Ta": [[4.71, 6.56, 5.09], [0.5, 10.23, 8.15], [7.47, 0.13, 10.63], [2.3, 8.74, 2.96], [8.37, 7.98, 6.64], [0.21, 4.32, 3.72], [5.32, 8.9, 7.98], [10.67, 6.73, 1.71], [5.52, 2.15, 1.64], [4.49, 9.49, 0.61], [0.5, 2.02, 6.25], [2.64, 2.23, 10.1], [8.59, 1.99, 4.0], [2.84, 5.06, 2.13], [8.05, 7.34, 10.06], [5.11, 5.09, 10.2], [7.34, 4.4, 6.58], [6.06, 2.34, 8.72]], "Zr": [[2.37, 1.38, 2.37], [3.94, 3.37, 4.9], [10.18, 9.78, 3.93], [1.23, 7.04, 6.09], [3.44, 0.97, 6.75], [10.46, 4.76, 8.75], [10.2, 2.53, 1.06], [8.22, 0.54, 6.89], [1.93, 7.85, 9.59], [2.83, 4.7, 7.87]]}}, "density": {"method": "The volume that VASP's r²SCAN+rVV10 gave after the learned potential's quench.", "known_error": "It was 4% from the measured density (root mean square) in 45 oxide glasses and dense films.", "g_per_cm3": 7.45}, "thermal_conductivity": {"method": "Calculated by the harmonic theory of Allen and Feldman, in r²SCAN+rVV10 without spin, by our plane-wave PAW DFT code. That relaxed the cell's atoms again at its volume, to 0.003 eV/Å, and found its force constants by perturbation theory, at 500 eV and Γ. They were interpolated to 4×4×4 wavevectors, with the long-ranged forces of the Born charges. A mode's diffusivity sums its couplings to the others by the heat flux, and we gave that sum's delta function a Gaussian's standard deviation of 1.1 meV, which is four spacings of the lower half of the modes. The modes have Bose–Einstein statistics, and the structure is frozen at every temperature. Anharmonicity, the long free paths of sound waves, any electrons' heat and a film's interfaces are left out.", "known_error": "It usually reads low, and it failed its check on films. For about 55 bulk oxide glasses at room temperature, it gave a median 0.8 of the measured value, and 0.65 to 1.1 for eight in ten. About a quarter of those were measured as diffusivities, which we multiplied by our own heat capacities. For 19 oxide and nitride films the median was 0.8 too, but that range was 0.5 to 1.6, and it predicted the changes between one laboratory's films no better than assuming none. In–Zn and In–Ga–Zn oxides read 0.45 to 0.75, and no oxide of Hf or Zr could be checked. Other temperatures are nearly unchecked, and the cold values can be much lower still, as Si₃N₄'s was at 100 K.", "at_300_k_w_per_m_k": 0.854, "along_x_y_and_z_at_300_k_w_per_m_k": [0.791, 0.906, 0.864], "by_temperature_w_per_m_k": {"100 K": 0.417, "150 K": 0.58, "200 K": 0.701, "250 K": 0.789, "300 K": 0.854, "400 K": 0.936, "500 K": 0.983, "600 K": 1.01}}, "dielectric_response": {"method": "Perturbation theory in r²SCAN+rVV10 by our DFT code, on a shifted 2×2×2 mesh, with the ions' part from the harmonic modes at Γ. One soft mode can dominate that part in a cell.", "known_error": "These weren't themselves checked against measurements. In 356 oxide cells both constants were a median 2% above those of a method in VASP, whose static constant erred by about 25% against measured oxides. That one was 1.6 to 1.8 times too high for five of nine films with much La or Zr, and only 0.4 to 0.6 of the four highest measured constants, those of Nb₂O₅, SrTa₂O₆, LaLuO₃ and a bismuth borate.", "electronic_dielectric_constant": 4.67, "static_dielectric_constant": 26.5, "mean_born_charges_e": {"Ba": 2.96, "O": -2.54, "Ta": 6.14, "Zr": 5.4}}, "notes_on_the_results": {"remarks": ["One melt gave no relaxation. The relaxation stalled."]}, "run_times": ["r²SCAN+rVV10 relaxation, perturbation theory with a field and Allen–Feldman sums in our DFT code (97 atoms): 674 s on 16 vCPUs (AMD EPYC)."]}